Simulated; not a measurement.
{"formula": "CrSnVO6", "space_group": "P4_2nm", "property": "magnetic ordering temperature, exchange couplings and magnons", "method": {"name": "r²SCAN+U (U = 1 eV on Cr and 1 eV on V) fit to collinear orders' energies, with a classical Monte Carlo", "program": "The DFT code and UppASD 6.0.2", "known_error": "On oxides and fluorides with a U it was mostly too low, and came within a quarter of the measured ordering temperature for 7 of 9 in our first test but only 1 of 11 in a second, where it gave 0.1 to 2 times the measured one, and it was far too high for a ferromagnetic iodide."}, "notes": ["The couplings are from the energies of collinear orders, with the relaxed crystal held. 14 runs were made, in cells of up to 36 atoms. The k-meshes have 50 to 100 points.", "The magnons are from linear spin-wave theory without anisotropy.", "The Curie–Weiss temperature is much rougher than an ordering temperature, and can have the wrong sign where couplings compete.", "A coupling's neighbours are the number of such pairs that an atom of its first site has, on average.", "With the same couplings, quantum spins S would have mean-field and Curie–Weiss temperatures (S + 1)/S times as large as these classical ones.", "With a U the couplings and magnons may still be too strong. Classical spins order too low, which can hide that in the temperature.", "The values leave out spin–orbit coupling.", "The remaining notes are on the crystal's structure and ground state.", "In our tests on oxides, the gap in r²SCAN with a U missed measured ones by 0.5 eV on average, and was about as often too wide as too narrow.", "r²SCAN+U can choose the wrong magnetic order, or give one to a crystal that really has none."], "structure": {"cell": {"a": 4.593, "c": 8.989}, "sites": [["Cr", "2a", 0, 0, 0], ["Sn", "2a", 0, 0, 0.3316], ["V", "2a", 0, 0, 0.6664], ["O", "4c", 0.1848, 0.1848, 0.8247], ["O", "4c", 0.1958, 0.1958, 0.512], ["O", "4c", 0.2062, 0.2062, 0.1607]], "relaxed_in": "r²SCAN+U (U = 1 eV on Cr and 1 eV on V)", "starting_structure": "a calculated one from the Alexandria database"}, "values": {"neel_temperature_K": 27, "mean_field_temperature_K": 35, "curie_weiss_temperature_K": 23, "model_keeps_the_order": true, "magnon_bandwidth_meV": 8.6, "fastest_magnon_speed_km_per_s": 1.2, "mean_spins_with_what_they_induce_μB": {"Cr": 3.0}, "chief_couplings": [{"pair": "Cr–Cr", "distance_Å": 4.59, "neighbours": 4, "spins": "opposed", "J_meV": -0.49}, {"pair": "Cr–Cr", "distance_Å": 5.55, "neighbours": 4, "spins": "parallel", "J_meV": 1.38}, {"pair": "Cr–Cr", "distance_Å": 5.55, "neighbours": 4, "spins": "opposed", "J_meV": 0.08}, {"pair": "Cr–Cr", "distance_Å": 6.5, "neighbours": 2, "spins": "parallel", "J_meV": 1.0}, {"pair": "Cr–Cr", "distance_Å": 8.99, "neighbours": 2, "spins": "opposed", "J_meV": 0.09}]}, "ground_state": {"method": "r²SCAN+U", "program": "dft", "energy_above_hull_meV_per_atom": 92, "magnetic_order": "antiferromagnetic"}, "notes_on_the_results": {"notes": ["They are fitted to E = −Σ J e·e over pairs of unit vectors, so a positive J favours parallel spins. There are 5 couplings, out to 9.0 Å, which take in those of longer bonds. The fit has no separate term for 3 bonds within that reach. The fit misses the energies by 0.06 meV per spin, where those energies span 7.3 meV per spin.", "All of one atom's couplings add up to: Cr +9.01 meV. In such a sum each counts as positive where it favours this order. In the model, parallel spins lie 1.5 meV per spin above this order, with the structure held.", "In the model this order is stable against every small turn, so no spiral, canting or other order lies lower."]}, "run_times": {"this_property": ["r²SCAN+U single point, 12 runs (36 atoms, spin-polarised): from 18 s (50 k-points) to 52 s (60 k-points) on 16 vCPUs (AMD EPYC), summing to 6.7 min.", "r²SCAN+U single point, 2 runs (18 atoms, 100 k-points, spin-polarised): 48 to 65 s each on 4 vCPUs (AMD EPYC).", "UppASD, classical Heisenberg Monte Carlo temperature scan with the model's ground state and spin waves (4 spins and 32 couplings per cell, supercells of some thousands of spins): 18 s on 16 vCPUs (Intel Xeon).", "Together these used 2.0 vCPU-hours."]}}